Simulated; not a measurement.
{"formula": "Ba4Nd2Cd3Se10", "space_group": "Cmc2_1", "property": "effective masses", "method": {"name": "r²SCAN+rVV10 without spin–orbit coupling or phonons, as the bare bands' conductivity masses, averaged over each edge's carriers at 300 K", "program": "Our DFT code and BoltzTraP2 26.3.1", "known_error": "We have no test with 4f electrons in the core, and in our tests against HSE06 with spin–orbit coupling, r²SCAN's mean masses were 8% off for the electrons of 12 semiconductors and 13% off for the holes of nine, which were mostly too light."}, "notes": ["A carrier's mass is the harmonic mean over directions.", "The distance to the next band is the least at one k-point, among the states within 0.1 eV of the edge.", "Real 4f levels, which are left out, can lie within the gap, and then take the place of a band edge.", "Coordinates of k are in the reciprocal axes of the conventional cell.", "The remaining notes are on the crystal's structure and ground state.", "Nd is calculated as trivalent, with its 4f electrons held in the core, so their moment and levels are left out. Its PAW file is pslibrary's, regenerated with an added f projector that was set by agreement with VASP.", "The gap in r²SCAN+rVV10 is typically 20 to 30% too narrow, by our tests."], "values": {"electron_mass_mₑ": 0.49, "electron_masses_by_direction_mₑ": {"along a": 0.29, "along c": 0.51, "along b": 1.3}, "electron_density_of_states_mass_mₑ": 0.56, "effective_density_of_conduction_states_at_300_K_per_cm3": 1e+19, "conduction_bottom_at": "zone-boundary point k = (0, 1, 0)", "distance_to_the_next_conduction_band_eV": 0.0, "hole_mass_mₑ": 1.0, "hole_masses_by_direction_mₑ": {"along b": 0.42, "along a": 1.8, "along c": 15}, "hole_density_of_states_mass_mₑ": 1.5, "effective_density_of_valence_states_at_300_K_per_cm3": 4.5e+19, "valence_top_at": "Γ", "distance_to_the_next_valence_band_eV": 0.0}, "structure": {"cell": {"a": 4.359, "b": 18.83, "c": 27.627}, "sites": [["Ba", "4a", 0, 0.0754, 0], ["Ba", "4a", 0, 0.0949, 0.181], ["Ba", "4a", 0, 0.3353, 0.2355], ["Ba", "4a", 0, 0.3337, 0.9509], ["Nd", "4a", 0, 0.0037, 0.3416], ["Nd", "4a", 0, 0.4163, 0.0962], ["Cd", "4a", 0, 0.2845, 0.5734], ["Cd", "4a", 0, 0.3417, 0.8029], ["Cd", "4a", 0, 0.3503, 0.3875], ["Se", "4a", 0, 0.0793, 0.6676], ["Se", "4a", 0, 0.0938, 0.5232], ["Se", "4a", 0, 0.1556, 0.8328], ["Se", "4a", 0, 0.1596, 0.3597], ["Se", "4a", 0, 0.2606, 0.1123], ["Se", "4a", 0, 0.2886, 0.7185], ["Se", "4a", 0, 0.2932, 0.4741], ["Se", "4a", 0, 0.4281, 0.5898], ["Se", "4a", 0, 0.4835, 0.7709], ["Se", "4a", 0, 0.4907, 0.4164]], "relaxed_in": "r²SCAN+rVV10", "starting_structure": "a calculated one from the Materials Project"}, "ground_state": {"method": "r²SCAN+rVV10", "program": "our DFT code", "energy_above_hull_meV_per_atom": 6, "magnetic_order_without_4f_moments": "none"}, "run_times": {"this_property": ["Our DFT code, r²SCAN+rVV10 single point with band energies, 6 runs (38 atoms, 12 k-points): from 45 s (bands at 23 k-points) to 11 min (bands at 320 k-points) on 16 vCPUs (AMD EPYC), summing to 31 min.", "BoltzTraP2, band interpolation and Boltzmann transport (38 atoms, 12 bands, 240 irreducible k-points): 12 s on 4 vCPUs (Intel Xeon).", "Together these used 8.2 vCPU-hours."]}}